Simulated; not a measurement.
{"material": "amorphous SiO₂/largely crystalline HfO₂ with an oxide layer of 50% Al and 50% Ca, at 3.6×10¹⁴ cations/cm²", "family": "thinner and thicker dipole layers between amorphous silica and largely crystalline hafnia", "design": {"dopant": "Al", "codopant": "Ca", "share": 50, "cations": 4}, "added_cations_1e14_per_cm2": {"Al": 1.81, "Ca": 1.81}, "method": "Learned potentials made this structure. NEP89 quenched the two films, and PET-MAD relaxed them, and then, with every mass set to 25 u, melted the middle of the stack at 5000 K, held it at 3200 K for 4.5 ps, cooled it to 1400 K in 9 ps and then to 100 K, and relaxed it. r²SCAN at 500 eV (PAW, Γ point, dipole correction) then relaxed it for up to 12 steps, towards 0.12 eV/Å. Atoms tagged 0 stayed where the potentials put them, and those tagged 2 moved as one body. The undoped stacks' and crystalline oxides' values were calculated beforehand in the DFT code, with the same PAW files. A threshold shift is the vacuum step of a blank, which is the same stack with a layer of HfO₂, less this stack's. The blank's layer has as many cations as this one. What HSE06 adds to the blank is taken from a blank with eight. No cell was tested for whether bonds still join the silica to the hafnia.", "check_against_measurements": "At this dose the method failed its check. With La, Al and Y, mean shifts from the blank were 0.165 V off, where predicting no shift gives 0.166, though the three came out in the measured order. From the stack with no layer, which wasn't the check's zero, they were 0.05 V off. The measured values were interpolated or scaled from other doses, and the other elements and quantities are unchecked at this one. Measured with Al alone, in other stacks: +40 mV for each 10¹⁴/cm² (Suarez-Segovia et al., IEEE Electron Device Letters), and +0.12 V for 0.56 nm of its oxide (Zheng et al., IEEE Transactions on Electron Devices, 2022). No measured shift was compared for Ca.", "limits": "There is no silicon channel, gate metal or fixed charge, and the layer was put at the interface by hand. The potentials have no explicit long-range electrostatics. PET-MAD's energies favour large dipoles more than r²SCAN's do, so it probably exaggerates differences between layers. The slab's free faces can set its gap. The melt's height is fixed by an assumed volume for each oxide, which the added thickness mostly repeats.", "note": "This is one small glass. Its step scatters from glass to glass by 0.6 to 1.2 V, depending on the layer, so only the mean of many is a prediction. A state's shares are as the DFT code divides it among the atoms, and another division would give other shares.", "zero_of_the_shifts": "The blank only adds HfO₂ to HfO₂, which should shift nothing, yet its vacuum step lies 0.21 ± 0.05 V from that of the stack with no layer, for an unknown cause. So the zero of these shifts is unsure by about that much, and those from the blank were mostly more negative than the measured ones.", "threshold_shift_of_all_cells_V": {"mean": -0.305, "standard_error": 0.076, "cells": 128, "mean_from_the_stack_with_no_layer": -0.091}, "r2SCAN": {"vacuum_step_hafnia_less_silica_eV": -1.122, "slab_gap_eV": 4.217, "highest_filled_state_shares": {"O": 0.95, "Si": 0.0, "Hf": 0.03, "Ca": 0.01, "Al": 0.01}, "lowest_empty_state_shares": {"O": 0.39, "Si": 0.0, "Hf": 0.61, "Ca": 0.0, "Al": 0.0}, "threshold_shift_V": -0.491, "largest_force_left_eV_per_angstrom": 0.111, "dopants": {"Al": {"effective_coordination_number": 4.18, "oxygen_bond_angstrom": 1.794, "share_of_its_oxygens_on_Si": 0.67, "share_of_its_oxygens_on_Hf": 0.33}, "Ca": {"effective_coordination_number": 4.91, "oxygen_bond_angstrom": 2.336, "share_of_its_oxygens_on_Si": 0.73, "share_of_its_oxygens_on_Hf": 0.36}}, "Si_O_Si_bridges": 43, "oxygens_on_one_Si": 10, "O_O_bonds": 0}, "structure_from_the_learned_potentials": {"cell_angstrom": [10.5, 10.5, 28.0], "elements": "O O O O O O Si O O O O Si O Si O O O O O O Si Si O O O Si O O Si Si O O Si O O O Si Si O O O Si O Si O Si O O O O O Si Si Si O O Si Si O Si O Si O Si O O O Si O O O Si O Hf Hf O O Hf O Hf Hf O O Hf O O Hf O O O O O Hf Hf Hf O O O O O O Hf O Hf O O O Hf O Hf O Hf Hf Hf O O Hf O O O O O O Hf O O O O O O O O Hf O O O Hf Hf O O Hf Hf O O O O Ca O O Al Ca O Al", "tags": "011100101001001010101011100101000010110010110100011001110010010011011101122211221122222221111111222122221222111221111121211112221121122121222111111111111", "positions_angstrom": [[5.513, 0.102, 5.765], [9.593, 0.635, 10.019], [1.051, 5.754, 13.576], [5.809, 6.917, 10.818], [1.048, 9.253, 6.529], [4.401, 6.578, 8.653], [4.36, 3.558, 9.863], [0.268, 1.223, 5.724], [7.811, 1.793, 14.459], [9.171, 1.807, 7.71], [7.974, 6.078, 5.596], [6.872, 2.812, 13.664], [6.774, 4.021, 6.574], [9.333, 6.546, 8.338], [1.306, 8.782, 15.346], [2.059, 8.61, 8.842], [7.976, 9.008, 10.55], [5.366, 3.629, 8.656], [9.381, 6.656, 9.917], [2.837, 3.448, 9.216], [5.048, 7.706, 9.621], [8.251, 4.642, 6.374], [9.928, 3.794, 15.096], [9.184, 6.176, 14.56], [6.117, 5.872, 13.158], [6.03, 10.327, 8.779], [4.247, 4.987, 6.611], [6.233, 0.305, 10.32], [10.263, 1.562, 8.862], [2.322, 8.52, 10.432], [8.074, 7.434, 7.783], [4.642, 2.486, 6.357], [9.298, 1.867, 6.09], [9.106, 3.44, 5.652], [1.905, 0.211, 13.341], [2.879, 0.58, 6.264], [5.348, 1.157, 11.395], [10.496, 5.294, 14.892], [4.71, 0.629, 8.238], [7.489, 8.835, 5.669], [6.254, 1.982, 12.408], [4.408, 0.924, 6.648], [10.098, 8.814, 11.451], [2.549, 0.568, 11.946], [7.22, 0.104, 7.726], [2.01, 5.9, 12.205], [5.75, 8.758, 8.542], [9.016, 5.047, 7.764], [2.831, 7.26, 6.708], [1.958, 2.038, 11.46], [1.928, 9.989, 10.925], [1.318, 0.357, 6.644], [1.547, 7.996, 7.435], [1.689, 3.244, 10.375], [1.668, 7.277, 11.336], [1.606, 4.598, 11.298], [7.268, 7.373, 6.349], [4.265, 6.544, 7.031], [8.836, 0.363, 12.563], [5.257, 3.793, 7.043], [1.049, 0.831, 8.181], [5.103, 5.9, 11.937], [5.643, 7.14, 6.389], [7.098, 10.354, 6.114], [4.763, 4.588, 11.02], [3.926, 8.45, 10.511], [0.276, 7.023, 7.717], [9.074, 10.13, 11.176], [3.576, 6.128, 12.551], [0.281, 2.915, 9.636], [8.124, 0.929, 5.452], [8.893, 7.728, 11.012], [4.416, 2.286, 17.385], [0.462, 1.889, 22.117], [0.462, 7.144, 22.116], [5.714, 3.042, 22.539], [0.51, 10.44, 17.082], [5.701, 3.688, 16.627], [9.216, 8.294, 22.54], [9.213, 9.729, 21.012], [0.339, 1.239, 18.573], [9.156, 10.067, 18.865], [2.207, 8.292, 22.542], [7.462, 7.146, 22.121], [7.461, 0.64, 20.531], [3.961, 0.64, 20.529], [2.212, 4.478, 21.019], [5.712, 8.294, 22.548], [9.212, 5.852, 22.489], [5.72, 4.6, 18.848], [9.052, 2.176, 18.718], [8.048, 7.672, 17.514], [1.591, 0.484, 15.239], [1.928, 8.768, 17.232], [7.528, 0.777, 18.356], [8.067, 0.123, 16.548], [7.465, 3.366, 20.724], [3.962, 5.891, 20.534], [0.465, 5.883, 20.536], [7.926, 3.95, 13.089], [0.464, 3.357, 20.727], [3.961, 7.142, 22.12], [5.709, 0.602, 22.486], [2.211, 9.727, 21.01], [2.284, 2.326, 15.479], [0.462, 8.607, 20.717], [2.215, 5.85, 22.49], [5.714, 4.483, 21.015], [3.231, 10.242, 16.601], [3.881, 0.57, 18.335], [10.248, 0.981, 14.805], [5.712, 9.73, 21.016], [9.216, 4.48, 21.018], [7.248, 6.163, 18.371], [5.534, 7.171, 18.292], [9.274, 5.004, 18.613], [2.501, 3.267, 17.159], [5.737, 10.363, 18.792], [2.21, 3.039, 22.547], [4.466, 2.13, 10.519], [3.962, 3.365, 20.73], [2.529, 7.044, 17.978], [2.2, 4.689, 18.867], [4.088, 5.911, 18.45], [3.934, 4.778, 16.761], [9.211, 0.599, 22.484], [3.963, 8.614, 20.731], [0.461, 0.633, 20.532], [5.765, 3.386, 14.684], [0.737, 5.594, 16.313], [7.461, 5.892, 20.536], [0.441, 3.01, 17.436], [9.264, 9.002, 16.876], [9.212, 3.042, 22.544], [5.71, 5.852, 22.488], [2.286, 1.875, 18.642], [7.462, 1.896, 22.113], [0.654, 5.979, 18.297], [7.461, 8.614, 20.729], [2.211, 0.597, 22.483], [3.961, 1.892, 22.115], [8.982, 3.532, 17.105], [2.315, 9.804, 18.97], [7.183, 2.462, 17.235], [8.524, 6.892, 12.282], [4.159, 0.345, 12.136], [10.48, 8.116, 13.647], [8.934, 9.043, 14.875], [7.395, 4.936, 16.741], [7.858, 5.716, 13.377], [9.824, 2.458, 13.235], [0.172, 7.863, 17.922], [8.636, 0.274, 14.693]]}, "structure_after_r2SCAN": {"cell_angstrom": [10.5, 10.5, 28.0], "elements": "O O O O O O Si O O O O Si O Si O O O O O O Si Si O O O Si O O Si Si O O Si O O O Si Si O O O Si O Si O Si O O O O O Si Si Si O O Si Si O Si O Si O Si O O O Si O O O Si O Hf Hf O O Hf O Hf Hf O O Hf O O Hf O O O O O Hf Hf Hf O O O O O O Hf O Hf O O O Hf O Hf O Hf Hf Hf O O Hf O O O O O O Hf O O O O O O O O Hf O O O Hf Hf O O Hf Hf O O O O Ca O O Al Ca O Al", "tags": "011100101001001010101011100101000010110010110100011001110010010011011101122211221122222221111111222122221222111221111121211112221121122121222111111111111", "positions_angstrom": [[5.513, 0.102, 5.765], [9.579, 0.654, 10.009], [1.158, 5.806, 13.533], [5.864, 6.899, 10.777], [1.048, 9.253, 6.529], [4.401, 6.578, 8.653], [4.365, 3.546, 9.863], [0.268, 1.223, 5.724], [7.936, 1.81, 14.378], [9.171, 1.807, 7.71], [7.974, 6.078, 5.596], [7.007, 2.832, 13.584], [6.774, 4.021, 6.574], [9.333, 6.546, 8.338], [1.397, 8.798, 15.302], [2.059, 8.61, 8.842], [7.986, 9.035, 10.586], [5.366, 3.629, 8.656], [9.374, 6.657, 9.912], [2.837, 3.448, 9.216], [5.072, 7.7, 9.614], [8.251, 4.642, 6.374], [10.1, 3.82, 15.003], [9.285, 6.192, 14.505], [6.212, 5.862, 13.114], [6.03, 10.327, 8.779], [4.247, 4.987, 6.611], [6.207, 0.291, 10.325], [10.263, 1.562, 8.862], [2.374, 8.582, 10.416], [8.074, 7.434, 7.783], [4.642, 2.486, 6.357], [9.298, 1.867, 6.09], [9.106, 3.44, 5.652], [1.848, 0.142, 13.257], [2.879, 0.58, 6.264], [5.366, 1.18, 11.404], [10.609, 5.338, 14.822], [4.71, 0.629, 8.238], [7.489, 8.835, 5.669], [6.344, 2.019, 12.334], [4.408, 0.924, 6.648], [10.166, 8.835, 11.352], [2.575, 0.617, 11.938], [7.22, 0.104, 7.726], [2.091, 5.949, 12.162], [5.75, 8.758, 8.542], [9.016, 5.047, 7.764], [2.831, 7.26, 6.708], [1.955, 2.109, 11.516], [2.039, 10.094, 10.818], [1.318, 0.357, 6.644], [1.547, 7.996, 7.435], [1.694, 3.276, 10.377], [1.736, 7.354, 11.352], [1.64, 4.669, 11.242], [7.268, 7.373, 6.349], [4.265, 6.544, 7.031], [8.959, 0.355, 12.573], [5.257, 3.793, 7.043], [1.049, 0.831, 8.181], [5.18, 5.886, 11.911], [5.643, 7.14, 6.389], [7.098, 10.354, 6.114], [4.808, 4.568, 11.014], [3.974, 8.467, 10.509], [0.276, 7.023, 7.717], [9.117, 10.138, 11.17], [3.656, 6.151, 12.504], [0.29, 2.912, 9.646], [8.124, 0.929, 5.452], [8.926, 7.755, 10.996], [4.657, 2.302, 17.261], [0.72, 1.938, 22.006], [0.72, 7.193, 22.004], [5.972, 3.091, 22.428], [0.767, 10.491, 17.007], [5.947, 3.719, 16.556], [9.474, 8.343, 22.429], [9.471, 9.778, 20.901], [0.587, 1.293, 18.481], [9.41, 10.108, 18.756], [2.465, 8.34, 22.431], [7.72, 7.194, 22.01], [7.719, 0.689, 20.42], [4.219, 0.689, 20.418], [2.47, 4.527, 20.908], [5.97, 8.342, 22.437], [9.47, 5.9, 22.378], [5.964, 4.627, 18.738], [9.299, 2.212, 18.624], [8.383, 7.672, 17.444], [1.729, 0.538, 15.176], [2.186, 8.796, 17.123], [7.771, 0.808, 18.253], [8.271, 0.119, 16.465], [7.723, 3.415, 20.613], [4.22, 5.94, 20.423], [0.723, 5.932, 20.425], [8.057, 3.969, 12.999], [0.722, 3.406, 20.616], [4.219, 7.191, 22.009], [5.967, 0.651, 22.375], [2.469, 9.776, 20.899], [2.499, 2.351, 15.356], [0.72, 8.656, 20.606], [2.473, 5.898, 22.379], [5.972, 4.531, 20.904], [3.449, 10.282, 16.464], [4.128, 0.592, 18.21], [10.375, 1.058, 14.801], [5.97, 9.779, 20.905], [9.474, 4.529, 20.907], [7.505, 6.196, 18.26], [5.793, 7.186, 18.138], [9.519, 5.023, 18.54], [2.75, 3.286, 17.045], [5.979, 10.397, 18.69], [2.468, 3.088, 22.436], [4.451, 2.113, 10.51], [4.22, 3.414, 20.618], [2.785, 7.047, 17.794], [2.445, 4.724, 18.753], [4.336, 5.945, 18.336], [4.172, 4.795, 16.661], [9.469, 0.648, 22.373], [4.221, 8.662, 20.62], [0.719, 0.682, 20.421], [5.931, 3.438, 14.611], [0.836, 5.646, 16.241], [7.719, 5.941, 20.425], [0.692, 3.03, 17.321], [9.546, 9.04, 16.776], [9.47, 3.09, 22.433], [5.968, 5.9, 22.377], [2.542, 1.903, 18.529], [7.72, 1.945, 22.002], [0.892, 6.042, 18.219], [7.719, 8.662, 20.618], [2.469, 0.646, 22.372], [4.219, 1.941, 22.004], [9.23, 3.566, 17.032], [2.586, 9.82, 18.858], [7.427, 2.493, 17.148], [8.595, 6.947, 12.284], [4.18, 0.427, 12.224], [10.642, 8.167, 13.55], [9.122, 9.066, 14.795], [7.641, 4.964, 16.638], [7.959, 5.727, 13.341], [9.962, 2.48, 13.177], [0.455, 7.929, 17.895], [8.778, 0.291, 14.611]]}, "run_times": ["melt and quench of 2 cells with the learned potential PET-MAD, 64 runs (153 atoms): 3,004 to 7,152 s each on 4 vCPUs (AMD EPYC).", "r²SCAN relaxation, 128 runs (153 atoms): 80 to 699 s each on 16 vCPUs (AMD EPYC, Intel Xeon).", "HSE06 single point, 4 runs (153 atoms): 375 to 753 s each on 16 vCPUs (AMD EPYC, Intel Xeon)."]}